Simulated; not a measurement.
{"formula": "Ce8Gd2O19", "space_group": "P-4m2", "property": "Bader charges", "method": {"name": "r²SCAN, with Bader's analysis of the density", "program": "our DFT code", "known_error": "In our tests on over 100 crystals, our DFT code's and VASP's mean charges of an element differed by 0.01 e in the median, and by about 0.3 e at most, in perchlorates, where our DFT code's match a calculation with all the electrons."}, "notes": ["Sites are numbered by element in the order of the structure's list, and are given only where an element's atoms differ by 0.05 e or more.", "A Bader charge is not an oxidation state: in a salt it's usually smaller, and in an alloy it also counts how the atoms share the space.", "Our own script averages the atoms' charges, and gives any maximum of the density on a bond between two like atoms of a non-metal or metalloid to those atoms.", "The remaining notes are on the crystal's structure and ground state.", "The gap in r²SCAN is typically 20 to 30% too narrow, by our tests.", "r²SCAN can choose the wrong magnetic order, or give one to a crystal that really has none."], "values": {"mean_charges_e": {"Ce": 2.4, "Gd": 2.1, "O": -1.23}, "charges_of_unlike_sites_e": {"O1": -1.2, "O2": -1.2, "O3": -1.46, "O4": -1.2, "O5": -1.2, "O6": -1.21, "O7": -1.3, "O8": -1.2, "O9": -1.19, "O10": -1.19, "O11": -1.26}, "mean_basin_volumes_Å3": {"Ce": 15.0, "Gd": 16.3, "O": 13.2}}, "structure": {"cell": {"a": 3.846, "c": 27.22}, "sites": [["Ce", "2g", 0, 0.5, 0.0499], ["Ce", "2g", 0, 0.5, 0.2497], ["Ce", "2g", 0, 0.5, 0.6502], ["Ce", "2g", 0, 0.5, 0.8502], ["Gd", "2g", 0, 0.5, 0.4443], ["O", "1a", 0, 0, 0], ["O", "1b", 0.5, 0.5, 0], ["O", "1c", 0.5, 0.5, 0.5], ["O", "2e", 0, 0, 0.1004], ["O", "2e", 0, 0, 0.2011], ["O", "2e", 0, 0, 0.3026], ["O", "2e", 0, 0, 0.4062], ["O", "2f", 0.5, 0.5, 0.0994], ["O", "2f", 0.5, 0.5, 0.1984], ["O", "2f", 0.5, 0.5, 0.2969], ["O", "2f", 0.5, 0.5, 0.3946]], "relaxed_in": "r²SCAN", "starting_structure": "a calculated one from the Materials Project"}, "ground_state": {"method": "r²SCAN", "program": "our DFT code", "energy_above_hull_meV_per_atom": 30, "magnetic_order": "antiferromagnetic"}, "run_times": {"this_property": ["Our DFT code, r²SCAN single point with Bader charges (58 atoms, 50 k-points, spin-polarised): 5.4 min on 16 vCPUs (Intel Xeon)."]}}